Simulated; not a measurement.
{"material": "amorphous SiO₂/largely crystalline HfO₂ with an oxide layer of 50% Ce and 50% Cs, at 3.6×10¹⁴ cations/cm²", "family": "thinner and thicker dipole layers between amorphous silica and largely crystalline hafnia", "design": {"dopant": "Ce", "codopant": "Cs", "share": 50, "cations": 4}, "added_cations_1e14_per_cm2": {"Ce": 1.81, "Cs": 1.81}, "method": "Learned potentials made this structure. NEP89 quenched the two films, and PET-MAD relaxed them, and then, with every mass set to 25 u, melted the middle of the stack at 5000 K, held it at 3200 K for 4.5 ps, cooled it to 1400 K in 9 ps and then to 100 K, and relaxed it. r²SCAN at 500 eV (PAW, Γ point, dipole correction) then relaxed it for up to 12 steps, towards 0.12 eV/Å. Atoms tagged 0 stayed where the potentials put them, and those tagged 2 moved as one body. The undoped stacks' and crystalline oxides' values were calculated beforehand in the DFT code, with the same PAW files. A threshold shift is the vacuum step of a blank, which is the same stack with a layer of HfO₂, less this stack's. The blank's layer has as many cations as this one. What HSE06 adds to the blank is taken from a blank with eight. No cell was tested for whether bonds still join the silica to the hafnia.", "check_against_measurements": "At this dose the method failed its check. With La, Al and Y, mean shifts from the blank were 0.165 V off, where predicting no shift gives 0.166, though the three came out in the measured order. From the stack with no layer, which wasn't the check's zero, they were 0.05 V off. The measured values were interpolated or scaled from other doses, and the other elements and quantities are unchecked at this one. No measured shift was compared for Ce. No measured shift was compared for Cs.", "limits": "There is no silicon channel, gate metal or fixed charge, and the layer was put at the interface by hand. The potentials have no explicit long-range electrostatics. PET-MAD's energies favour large dipoles more than r²SCAN's do, so it probably exaggerates differences between layers. The slab's free faces can set its gap. The melt's height is fixed by an assumed volume for each oxide, which the added thickness mostly repeats.", "note": "This is one small glass. Its step scatters from glass to glass by 0.6 to 1.2 V, depending on the layer, so only the mean of many is a prediction. A state's shares are as the DFT code divides it among the atoms, and another division would give other shares.", "zero_of_the_shifts": "The blank only adds HfO₂ to HfO₂, which should shift nothing, yet its vacuum step lies 0.21 ± 0.05 V from that of the stack with no layer, for an unknown cause. So the zero of these shifts is unsure by about that much, and those from the blank were mostly more negative than the measured ones.", "threshold_shift_of_all_cells_V": {"mean": -0.886, "standard_error": 0.075, "cells": 119, "mean_from_the_stack_with_no_layer": -0.658}, "r2SCAN": {"vacuum_step_hafnia_less_silica_eV": -1.442, "slab_gap_eV": 1.274, "highest_filled_state_shares": {"O": 0.95, "Si": 0.0, "Hf": 0.04, "Cs": 0.0, "Ce": 0.01}, "lowest_empty_state_shares": {"O": 0.03, "Si": 0.0, "Hf": 0.0, "Cs": 0.0, "Ce": 0.96}, "threshold_shift_V": -0.444, "largest_force_left_eV_per_angstrom": 0.102, "dopants": {"Ce": {"effective_coordination_number": 3.63, "oxygen_bond_angstrom": 2.147, "share_of_its_oxygens_on_Si": 0.14, "share_of_its_oxygens_on_Hf": 0.86}, "Cs": {"effective_coordination_number": 8.01, "oxygen_bond_angstrom": 3.204, "share_of_its_oxygens_on_Si": 0.67, "share_of_its_oxygens_on_Hf": 0.47}}, "Si_O_Si_bridges": 46, "oxygens_on_one_Si": 5, "O_O_bonds": 0}, "structure_from_the_learned_potentials": {"cell_angstrom": [10.5, 10.5, 29.0], "elements": "O O Si O Si Si Si O O O O Si O O O O O O O Si O Si O Si O Si Si O O Si O Si O O O O O Si O O Si O Si Si O O Si O O O O Si Si O O O Si O Si O O O O O O O O Si O Si Si O Hf O O Hf O Hf O O Hf O Hf O O O O O Hf Hf O O Hf O O O O Hf O O Hf O O O O O O O Hf Hf O O O O Hf O Hf O Hf Hf O O Hf Hf Hf O O Hf O O Hf O Hf O O O O Hf O Hf O O O O O O O O Cs Ce Cs Ce O", "tags": "011100011011011010010101011011011011110001000101111110110001100010011101221111111222212112211211212112111122122121222221122211212222211122112121111111111", "positions_angstrom": [[1.367, 3.552, 9.28], [1.455, 2.828, 11.641], [6.833, 4.95, 9.856], [4.972, 3.924, 12.463], [2.68, 0.043, 7.485], [1.785, 3.06, 7.784], [7.221, 2.867, 6.169], [4.338, 9.716, 13.213], [8.727, 8.449, 10.807], [1.906, 1.447, 7.717], [6.522, 9.447, 11.811], [3.12, 9.322, 12.24], [5.672, 4.278, 8.872], [6.015, 6.622, 15.197], [4.135, 6.378, 12.846], [3.459, 10.0, 8.831], [0.579, 1.284, 13.4], [0.466, 3.497, 6.859], [2.461, 7.602, 8.81], [1.886, 1.546, 12.551], [6.526, 1.433, 5.768], [0.166, 6.227, 12.557], [8.234, 2.994, 7.521], [7.753, 9.75, 10.779], [9.153, 5.465, 6.791], [4.521, 5.311, 11.694], [9.558, 0.839, 12.616], [6.089, 9.77, 7.002], [8.457, 0.589, 11.32], [5.789, 10.329, 12.943], [8.081, 5.749, 9.109], [10.315, 8.765, 10.993], [3.748, 2.497, 10.649], [5.876, 3.805, 6.382], [2.393, 0.187, 11.782], [0.459, 7.327, 11.392], [5.793, 5.831, 10.821], [2.416, 3.517, 10.544], [10.291, 7.312, 8.104], [7.688, 7.738, 7.579], [4.943, 3.433, 7.692], [8.887, 0.304, 14.013], [8.811, 6.591, 7.912], [9.366, 3.856, 6.639], [3.839, 0.305, 6.337], [3.695, 8.505, 10.967], [5.399, 0.698, 6.734], [3.144, 4.952, 10.842], [9.917, 4.947, 11.915], [7.852, 4.806, 13.433], [2.257, 8.306, 13.172], [2.795, 6.817, 13.661], [8.595, 3.999, 12.206], [5.242, 8.067, 8.792], [7.618, 3.958, 10.881], [2.973, 6.966, 15.251], [3.756, 8.474, 9.363], [8.5, 3.417, 5.249], [6.584, 8.789, 8.169], [5.636, 1.363, 12.378], [1.604, 5.786, 13.225], [1.533, 9.385, 7.188], [3.312, 3.668, 7.482], [7.314, 9.8, 9.218], [6.434, 10.258, 14.423], [0.505, 9.265, 9.581], [5.182, 1.82, 7.924], [7.935, 10.05, 15.055], [9.082, 2.52, 12.63], [4.45, 2.425, 12.138], [1.046, 8.33, 8.367], [10.416, 9.906, 12.111], [8.388, 9.666, 22.216], [4.89, 0.601, 23.744], [4.919, 6.994, 20.084], [1.356, 0.147, 18.321], [1.432, 9.39, 19.957], [4.862, 10.291, 18.415], [8.322, 9.316, 20.007], [4.75, 9.572, 20.159], [10.166, 2.808, 19.605], [10.136, 5.534, 21.935], [1.384, 4.414, 22.22], [3.138, 0.278, 21.932], [3.137, 5.525, 21.926], [6.241, 8.842, 17.94], [10.138, 0.283, 21.924], [8.6, 5.576, 16.175], [1.469, 5.344, 18.274], [6.638, 7.001, 23.317], [1.386, 0.6, 23.745], [6.462, 6.24, 18.098], [7.962, 6.451, 14.62], [1.384, 3.042, 23.695], [1.295, 6.824, 19.738], [10.152, 4.279, 18.168], [4.883, 3.043, 23.699], [8.224, 5.186, 18.082], [3.136, 2.999, 21.738], [10.176, 1.322, 18.046], [6.78, 2.796, 19.613], [8.385, 5.853, 23.751], [8.513, 1.615, 19.874], [1.436, 4.187, 20.089], [3.434, 8.877, 17.927], [10.054, 9.259, 18.056], [10.137, 8.256, 21.738], [6.637, 8.254, 21.734], [6.682, 7.706, 19.571], [10.138, 7.004, 23.323], [4.888, 5.852, 23.74], [3.294, 6.287, 18.145], [10.138, 3.007, 21.737], [8.342, 4.164, 20.092], [3.138, 6.998, 23.313], [3.138, 8.251, 21.73], [10.139, 1.75, 23.318], [6.639, 0.282, 21.927], [6.638, 1.748, 23.322], [2.997, 2.843, 19.491], [7.19, 3.535, 17.828], [8.389, 0.6, 23.744], [1.387, 9.665, 22.216], [3.138, 1.748, 23.323], [10.158, 8.042, 19.649], [4.885, 3.502, 19.915], [8.387, 8.295, 23.69], [3.171, 7.786, 19.652], [4.887, 8.293, 23.688], [8.39, 3.042, 23.692], [4.887, 4.41, 22.22], [6.638, 5.529, 21.928], [8.388, 4.417, 22.222], [2.541, 3.729, 17.789], [7.982, 0.319, 16.464], [8.612, 6.796, 19.399], [1.39, 8.294, 23.689], [4.889, 9.664, 22.216], [1.35, 1.637, 19.829], [8.447, 0.193, 18.401], [1.39, 5.852, 23.746], [6.414, 1.031, 18.632], [6.632, 3.003, 21.741], [3.306, 1.105, 18.306], [9.845, 6.894, 13.795], [8.383, 8.494, 15.232], [3.282, 2.074, 13.263], [0.547, 6.784, 17.093], [10.122, 2.962, 15.49], [0.456, 8.309, 15.773], [5.368, 3.075, 15.582], [4.786, 7.097, 16.748], [1.372, 10.016, 16.348]]}, "structure_after_r2SCAN": {"cell_angstrom": [10.5, 10.5, 29.0], "elements": "O O Si O Si Si Si O O O O Si O O O O O O O Si O Si O Si O Si Si O O Si O Si O O O O O Si O O Si O Si Si O O Si O O O O Si Si O O O Si O Si O O O O O O O O Si O Si Si O Hf O O Hf O Hf O O Hf O Hf O O O O O Hf Hf O O Hf O O O O Hf O O Hf O O O O O O O Hf Hf O O O O Hf O Hf O Hf Hf O O Hf Hf Hf O O Hf O O Hf O Hf O O O O Hf O Hf O O O O O O O O Cs Ce Cs Ce O", "tags": "011100011011011010010101011011011011110001000101111110110001100010011101221111111222212112211211212112111122122121222221122211212222211122112121111111111", "positions_angstrom": [[1.367, 3.552, 9.28], [1.446, 2.773, 11.614], [6.844, 4.931, 9.843], [4.989, 3.85, 12.41], [2.68, 0.043, 7.485], [1.785, 3.06, 7.784], [7.221, 2.867, 6.169], [4.3, 9.654, 13.204], [8.722, 8.42, 10.783], [1.906, 1.447, 7.717], [6.476, 9.366, 11.742], [3.082, 9.251, 12.237], [5.672, 4.278, 8.872], [5.991, 6.692, 15.088], [4.115, 6.304, 12.821], [3.459, 10.0, 8.831], [0.574, 1.246, 13.378], [0.466, 3.497, 6.859], [2.461, 7.602, 8.81], [1.879, 1.485, 12.514], [6.526, 1.433, 5.768], [0.148, 6.182, 12.498], [8.234, 2.994, 7.521], [7.74, 9.717, 10.771], [9.153, 5.465, 6.791], [4.538, 5.251, 11.671], [9.549, 0.806, 12.633], [6.089, 9.77, 7.002], [8.431, 0.543, 11.358], [5.748, 10.241, 12.876], [8.081, 5.749, 9.109], [10.307, 8.741, 10.98], [3.728, 2.432, 10.615], [5.876, 3.805, 6.382], [2.357, 0.11, 11.764], [0.452, 7.294, 11.351], [5.817, 5.802, 10.829], [2.415, 3.476, 10.534], [10.291, 7.312, 8.104], [7.688, 7.738, 7.579], [4.943, 3.433, 7.692], [8.897, 0.296, 14.046], [8.811, 6.591, 7.912], [9.366, 3.856, 6.639], [3.839, 0.305, 6.337], [3.683, 8.462, 10.963], [5.399, 0.698, 6.734], [3.166, 4.901, 10.813], [9.912, 4.903, 11.845], [7.816, 4.802, 13.331], [2.241, 8.222, 13.175], [2.768, 6.716, 13.628], [8.591, 3.962, 12.15], [5.242, 8.067, 8.792], [7.629, 3.895, 10.821], [2.918, 6.79, 15.22], [3.756, 8.474, 9.363], [8.5, 3.417, 5.249], [6.584, 8.789, 8.169], [5.609, 1.281, 12.328], [1.572, 5.704, 13.165], [1.533, 9.385, 7.188], [3.312, 3.668, 7.482], [7.314, 9.8, 9.218], [6.442, 10.146, 14.326], [0.505, 9.265, 9.581], [5.182, 1.82, 7.924], [7.914, 9.992, 15.014], [9.062, 2.5, 12.648], [4.433, 2.361, 12.102], [1.046, 8.33, 8.367], [10.386, 9.846, 12.135], [8.261, 9.601, 22.114], [4.763, 0.536, 23.641], [4.836, 6.967, 19.937], [1.168, 0.16, 18.255], [1.324, 9.346, 19.827], [4.74, 10.237, 18.294], [8.228, 9.257, 19.926], [4.579, 9.547, 20.042], [10.01, 2.764, 19.507], [10.008, 5.469, 21.833], [1.256, 4.35, 22.118], [3.011, 0.213, 21.83], [3.009, 5.46, 21.823], [6.236, 8.848, 17.903], [10.011, 0.218, 21.822], [8.508, 5.474, 16.056], [1.353, 5.306, 18.252], [6.51, 6.936, 23.215], [1.258, 0.535, 23.642], [6.395, 6.224, 17.99], [7.908, 6.419, 14.538], [1.256, 2.977, 23.592], [1.199, 6.779, 19.709], [10.041, 4.247, 18.072], [4.755, 2.978, 23.596], [8.139, 5.135, 17.991], [3.008, 2.934, 21.636], [10.009, 1.321, 17.934], [6.624, 2.762, 19.51], [8.257, 5.789, 23.648], [8.36, 1.568, 19.793], [1.31, 4.13, 20.001], [3.462, 8.736, 17.754], [9.938, 9.26, 17.958], [10.009, 8.192, 21.635], [6.509, 8.19, 21.632], [6.624, 7.67, 19.486], [10.01, 6.939, 23.22], [4.76, 5.787, 23.637], [3.167, 6.219, 18.085], [10.011, 2.942, 21.634], [8.216, 4.116, 19.98], [3.01, 6.934, 23.211], [3.01, 8.186, 21.627], [10.011, 1.685, 23.216], [6.511, 0.217, 21.824], [6.51, 1.683, 23.22], [2.872, 2.772, 19.393], [7.029, 3.536, 17.747], [8.261, 0.535, 23.642], [1.26, 9.6, 22.114], [3.01, 1.683, 23.22], [10.078, 7.994, 19.539], [4.741, 3.476, 19.835], [8.259, 8.23, 23.588], [3.092, 7.746, 19.548], [4.759, 8.228, 23.585], [8.262, 2.977, 23.59], [4.759, 4.346, 22.117], [6.51, 5.465, 21.826], [8.26, 4.352, 22.12], [2.382, 3.668, 17.717], [7.837, 0.27, 16.402], [8.541, 6.744, 19.292], [1.262, 8.229, 23.586], [4.761, 9.6, 22.114], [1.188, 1.596, 19.752], [8.284, 0.148, 18.341], [1.262, 5.788, 23.644], [6.265, 1.009, 18.54], [6.505, 2.938, 21.639], [3.15, 1.013, 18.258], [9.823, 6.837, 13.738], [8.419, 8.453, 15.191], [3.269, 2.017, 13.225], [0.405, 6.798, 17.112], [10.709, 3.293, 15.298], [0.371, 8.297, 15.717], [6.278, 2.814, 15.133], [4.723, 6.983, 16.704], [1.321, 9.963, 16.283]]}, "run_times": ["melt and quench of 2 cells with the learned potential PET-MAD, 64 runs (153 atoms): 3,071 to 5,132 s each on 4 vCPUs (AMD EPYC, Intel Xeon).", "r²SCAN relaxation, 125 runs (153 atoms): 310 to 4,930 s each on 16 vCPUs (AMD EPYC, Intel Xeon).", "HSE06 single point, 4 runs (153 atoms): 398 to 984 s each on 16 vCPUs (AMD EPYC, Intel Xeon).", "r²SCAN relaxation, with no result as it passed its time limit: 21,604 s on 16 vCPUs (AMD EPYC)."]}